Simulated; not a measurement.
{"formula": "Sc8CoGa3", "space_group": "P6_3mc", "property": "electric field gradients and quadrupole couplings", "method": {"name": "r²SCAN", "program": "dft", "known_error": "In our tests on 74 crystals, 83 quadrupole couplings of various elements lay typically 10% from the measured ones, and within 25% four times in five, though small ones can be far off."}, "notes": ["The gradients are for atoms at rest. Vzz is the tensor's principal value of largest size. A coupling is the size of eQVzz/h, for the isotope's tabulated quadrupole moment Q (Stone, IAEA, INDC(NDS)-0833, 2021). A site's number counts its element's sites in the structure's order."], "caution": "Some of these results are doubtful; see the notes after them.", "values": {"sites": {"Sc1": {"Vzz_1e21_V_per_m2": -2.9, "asymmetry": 0.0, "isotope": "45Sc", "quadrupole_coupling_size_MHz": 15.4, "highest_NQR_line_MHz": 3.3}, "Sc2": {"Vzz_1e21_V_per_m2": -1.3, "asymmetry": 0.0, "isotope": "45Sc", "quadrupole_coupling_size_MHz": 6.92, "highest_NQR_line_MHz": 1.48}, "Sc3": {"Vzz_1e21_V_per_m2": -2.81, "asymmetry": 0.78, "isotope": "45Sc", "quadrupole_coupling_size_MHz": 14.9, "highest_NQR_line_MHz": 2.99}, "Sc4": {"Vzz_1e21_V_per_m2": -3.29, "asymmetry": 0.4, "isotope": "45Sc", "quadrupole_coupling_size_MHz": 17.5, "highest_NQR_line_MHz": 3.69}, "Co": {"Vzz_1e21_V_per_m2": 1.99, "asymmetry": 0.0, "isotope": "59Co", "quadrupole_coupling_size_MHz": 20.2, "highest_NQR_line_MHz": 4.33}, "Ga": {"Vzz_1e21_V_per_m2": 3.72, "asymmetry": 0.47, "Vzz_axis": "towards a neighbouring Sc", "isotope": "69Ga", "quadrupole_coupling_size_MHz": 15.4, "highest_NQR_line_MHz": 7.98}}}, "structure": {"cell": {"a": 9.343, "c": 6.354}, "sites": [["Sc", "2a", 0, 0, 0], ["Sc", "2b", "1/3", "2/3", 0.1066], ["Sc", "6c", 0.1742, 0.8258, 0.7757], ["Sc", "6c", 0.4674, 0.5326, 0.4841], ["Co", "2b", "1/3", "2/3", 0.7155], ["Ga", "6c", 0.1638, 0.8362, 0.2382]], "relaxed_in": "r²SCAN", "starting_structure": "a guess, made by putting other elements into another crystal's structure, and relaxing or resizing it with learned potentials"}, "ground_state": {"method": "r²SCAN", "program": "dft", "energy_above_hull_meV_per_atom": 0, "magnetic_order": "none"}, "notes_on_the_results": {"notes": ["By Löwdin's projections, Ga's p orbital along the axis of Vzz holds 0.96 electrons, and the two across it 1.04 each on average. These counts move charge from anions to cations, so they compare only between sites with like neighbours, and to about 0.03 electron. In our tests an imbalance of under 0.2 electron followed the gradient poorly.", "At Sc1, Sc2, Sc3, Sc4 and Co, a coarser mesh of k-points may change the gradient by up to a quarter, or by 0.04 × 10²¹ V/m² where it is small.", "The remaining notes are on the crystal's structure and ground state.", "The ground state's bands, in r²SCAN, touch or overlap only slightly, and that functional can close a real gap."]}, "run_times": {"this_property": ["r²SCAN single point with electric field gradients, 2 runs (24 atoms): 29 s (216 k-points) and 51 s (490 k-points) on 16 vCPUs.", "r²SCAN single point (24 atoms, 216 k-points): 51 s on 16 vCPUs (AMD EPYC).", "Together these used 35 vCPU-minutes."]}}